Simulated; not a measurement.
{"formula": "Sr(OH)2", "space_group": "Pnma", "property": "relaxed structure and ground state", "method": {"name": "MS2", "program": "VASP 6.6.1", "in_general": "The crystal is relaxed with density functional theory in VASP, a plane-wave PAW code, using MS2, a meta-GGA functional, with spin. DFT starts from a learned potential's guess (PET-MAD or PET-OMat) where that lies near the starting structure, and from the starting structure too where the guess goes far. A few collinear magnetic orders are tried wherever a moment survives, and the relaxation keeps the starting symmetry unless such an order lowers it. All this is at 0 K, for perfectly ordered crystals, without zero-point energy, spin–orbit coupling, a Hubbard U or long-range dispersion forces. VASP gives the energies, forces and stresses, and our own optimiser moves the atoms and the cell, with the stress corrected for the finite cutoff. In our tests, runs on one structure settled in states up to 0.17 eV per atom apart, and volumes were up to 8% too small."}, "values": {"volume_Å3_per_atom": 11.69, "density_g_per_cm3": 3.46, "formation_energy_eV_per_atom": -1.836, "band_gap_eV": 4.44, "least_direct_gap_eV": 4.58, "magnetic_order": "none"}, "structure": {"cell": {"a": 9.831, "b": 3.931, "c": 6.051}, "sites": [["Sr", "4c", 0.1603, 0.25, 0.1004], ["O", "4c", 0.3719, 0.25, 0.8668], ["O", "4c", 0.3943, 0.25, 0.3467], ["H", "4c", 0.4101, 0.25, 0.1882], ["H", "4c", 0.4699, 0.25, 0.8703]], "relaxed_in": "MS2", "starting_structure": "a calculated one from the Materials Project", "before_relaxation": {"space_group": "Pnma", "cell": {"a": 9.838, "b": 3.913, "c": 6.011}, "sites": [["Sr", "4c", 0.1595, 0.25, 0.1024], ["O", "4c", 0.3752, 0.25, 0.8731], ["O", "4c", 0.3937, 0.25, 0.3457], ["H", "4c", 0.4079, 0.25, 0.1849], ["H", "4c", 0.4735, 0.25, 0.8713]]}}, "notes_on_the_results": {"notes": ["Relaxed Sr(OH)₂: space group Pnma, 20 atoms in the primitive cell, 11.69 Å³ per atom, 3.46 g/cm³", "Neighbours: Sr has 7 O at 2.52 to 2.74 Å. O1 has 1 H at 0.96 Å and 3 Sr (1 at 2.52 and 2 at 2.56 Å). O2 has 1 H at 0.97 Å and 4 Sr (2 at 2.55, 1 at 2.64 and 1 at 2.74 Å). H1 has 1 O at 0.97 Å, and faces 1 O at 1.98 Å (O–H···O 160°). H2 has 1 O at 0.96 Å, and faces 2 O at 2.71 Å (O–H···O 119°). The shortest Sr–Sr distance is 3.91 Å.", "Formation energy: −1.836 eV per atom, from fcc Sr (space group Fm-3m), O₂ molecules and H₂ molecules.", "Magnetism: no moments survive from a start with parallel spins.", "Band gap (MS2): 4.44 eV, indirect, from the zone-boundary point k = (0, 0, 0.5) to Γ. The least direct gap is 4.58 eV, at Γ. Here k is in the reciprocal axes of the conventional cell."]}, "run_times": {"this_calculation": ["VASP, MS2 single point, 2 runs (20 atoms): 3.4 min (96 k-points) and 4.3 min (24 k-points, spin-polarised, light settings) on 4 vCPUs (AMD EPYC).", "The learned potential PET-OMat, finite-difference Hessian to precondition DFT's relaxation (20 atoms): 9 s on 4 vCPUs (Intel Xeon).", "VASP, MS2 relaxation (20 atoms, 24 k-points, 4 steps): 8.1 min on 4 vCPUs (AMD EPYC).", "VASP, MS2 single point with band energies (20 atoms, 40 k-points, bands at 100 k-points): 16 min on 4 vCPUs (AMD EPYC).", "Together these used 2.1 vCPU-hours."]}}